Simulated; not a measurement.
{"formula": "Sr4(CN2)N2", "space_group": "Pnma", "property": "band gap", "method": {"name": "HSE06, without phonons or spin–orbit coupling, but for the values that name the coupling", "program": "dft", "known_error": "In our tests on 150 semiconductors to which it gave 1 to 4 eV, HSE06 missed the measured gap by 0.3 eV on average, and was up to about 1 eV too narrow in ionic ones."}, "notes": ["Coordinates of k are in the reciprocal axes of the conventional cell."], "values": {"band_gap_eV": 2.14, "gap_type": "indirect", "valence_top_at": "zone-boundary point k = (0, 0.5, 0.5)", "conduction_bottom_at": "Γ", "least_direct_gap_eV": 2.27, "least_direct_gap_at": "Γ", "band_gap_with_spin_orbit_eV": 2.14}, "structure": {"cell": {"a": 12.27, "b": 3.815, "c": 14.417}, "sites": [["Sr", "4c", 0.0946, 0.25, 0.185], ["Sr", "4c", 0.1591, 0.25, 0.7607], ["Sr", "4c", 0.3752, 0.25, 0.4674], ["Sr", "4c", 0.3866, 0.25, 0.9028], ["C", "4c", 0.3515, 0.25, 0.097], ["N", "4c", 0.013, 0.25, 0.8795], ["N", "4c", 0.2204, 0.25, 0.3302], ["N", "4c", 0.2598, 0.25, 0.0622], ["N", "4c", 0.4448, 0.25, 0.1298]], "relaxed_in": "r²SCAN", "starting_structure": "a measured one from the Crystallography Open Database"}, "ground_state": {"method": "r²SCAN", "program": "dft", "energy_above_hull_meV_per_atom": 0, "band_gap_eV": 1.53, "magnetic_order": "none"}, "notes_on_the_results": {"notes": ["Spin–orbit coupling doesn't change the gap in r²SCAN on this structure, and so is taken not to change HSE06's."]}, "run_times": {"this_property": ["HSE06 single point (36 atoms, 12 k-points): 34 s on 32 vCPUs (AMD EPYC).", "r²SCAN+SOC single point with band energies (36 atoms, 12 k-points, with a search for the band edges over many further k-points): 46 s on 16 vCPUs (AMD EPYC).", "Together these used 30 vCPU-minutes.", "Of these, the runs added for a study of the band edges with spin–orbit coupling (methods run: r²SCAN+SOC) used 12 vCPU-minutes.", "A calculation may also rest on runs that weren't added for it."]}}